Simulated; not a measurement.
{"formula": "Li7NbO6", "space_group": "R3", "property": "point defect", "of": {"defect": "interstitial H"}, "method": {"name": "r²SCAN supercell at one k-point, searched from several starting structures in PBEsol, corrected for its size, and set against HSE06's band edges", "program": "VASP 6.6.1, with our DFT code for the band edges and the permittivity, and pydefect 0.10.1 for the correction", "known_error": "Hydrogen's levels were 0.07 eV from measured ones on average in eight semiconductors, though in wide gaps it came out deep where a shallow state is also seen; formation energies were 0.5 eV off for Schottky and Frenkel pairs, nearly all in halides, and a like calculation of neutral oxygen vacancies was 0.8 eV off."}, "notes": ["Charges from +1 to −1 were calculated, in a supercell of 84 atoms whose images lie 9.7 Å apart. There, at one mean-value k-point, away from Γ, VASP relaxed twelve defect structures with PBEsol, and then, with r²SCAN, the best at each charge that the defect held. A relaxation stops, often at its first step in the second functional, once it is predicted to gain under 4 meV more in the first or 8 meV in the second, and that gain is counted. One that runs out of steps may have up to 50 meV left. The size correction (after Kumagai and Oba) uses a static permittivity of 12.5 to 15.8 by axis.", "Only its likeliest places were calculated, so a lower one may have been missed. Only the nearest neighbours are listed, so longer bonds may be left out. In such a compound of Nb, HSE06's gap may be too wide as well as too narrow, and the levels' depths err with it. The edges' error also passes into the formation energies of charged states, and of those with a shallow or localised carrier.", "The remaining notes are on the crystal's structure and ground state.", "In a wide-gap oxide of Ti, V, Nb, Ta, Mo or W, the gap in r²SCAN is typically 0 to 15% below the measured edge of absorption, by our tests."], "caution": "Some of these results are doubtful; see the notes after them.", "values": {"host_band_gap_eV": 5.36, "stable_charges": [1, -1], "further_charges_may_be_stable": true, "transition_levels": [{"charges": "+1/-1", "above_valence_band_eV": 4.28, "below_conduction_band_eV": 1.08}], "formation_energy_with_fermi_level_at_valence_band_top_eV": {"+1": -2.59, "0": 1.75, "-1": 5.97}, "formation_energy_with_fermi_level_in_mid_gap_eV": 0.09, "growth_for_these_energies": {"favours_the_defect": "most", "chemical_potentials_from_elements_at_0_K_eV": {"H": -0.71}, "in_equilibrium_with": ["H₂ gas at 1000 K and 1 bar"]}, "capture_of_a_carrier": {"charge_before": -1, "captures": "hole", "zero_phonon_line_eV": 4.23, "relaxation_energy_eV": 2.83, "mean_phonon_energy_meV": null, "huang_rhys_factor": null, "classical_barrier_to_nonradiative_capture_eV": null, "emission_peak_if_radiative_eV": 1.39, "emission_width_at_300_K_eV": 0.99}}, "structure": {"cell": {"a": 5.516, "c": 14.576}, "sites": [["Li", "3a", 0, 0, 0], ["Li", "9b", 0.0065, 0.3886, 0.4619], ["Li", "9b", 0.0151, 0.7278, 0.5645], ["Nb", "3a", 0, 0, 0.3477], ["O", "9b", 0.0486, 0.6771, 0.095], ["O", "9b", 0.0549, 0.3531, 0.932]], "relaxed_in": "r²SCAN", "starting_structure": "a calculated one from the Materials Project"}, "ground_state": {"method": "r²SCAN", "program": "our DFT code", "energy_above_hull_meV_per_atom": 39, "magnetic_order": "none"}, "notes_on_the_results": {"notes": ["The perfect crystal gains by a distortion that a defect or a carrier set off in another calculation, so it is probably unstable at 0 K, and these numbers are for the undistorted form.", "Aligned by the mean electrostatic potential, HSE06's valence-band top lies 0.77 eV below r²SCAN's, and its conduction-band bottom 0.41 eV above r²SCAN's, whose gap is 4.19 eV with the supercell's settings. Unless it is said below, a deep level stays put while those edges move, so its depth changes by that edge's shift.", "The level (+1/−1) takes more than one electron at once, but there the charge 0 lies 0.05 eV higher, so near that a negative U isn't shown.", "At a charge of +1, it has 1 O at 0.98 Å, and 2 Li atoms have moved 1.9 Å away from it. At a charge of −1, it has 6 Li at 1.72 to 1.98 Å.", "At a charge of −1 the defect can capture a hole from the valence-band top, which frees 4.23 eV. The atoms then rearrange, by 8.7 amu^½ Å in mass-weighted distance, and give 2.83 eV to phonons, so the emission peaks at 1.39 eV. Of that relaxation, 0.39 eV is the correction for the cell's size, mostly for the ions' polarisation beyond it. The motion and its forces are only those within the cell. An atom moves by 1.5 Å or more, so that distance is too long if a like site lies nearer. By the forces that set off that motion, the phonons' mean energy is 42 meV, and so the Huang–Rhys factor is 67. That makes the band 0.81 eV wide at half its height in the cold, and 0.99 eV at 300 K. The two states' parabolas cross 0.17 eV up, which is the classical barrier to capture without light. Any error in HSE06's gap passes into these energies. This capture is at the level (0/−1), 4.23 eV above the valence-band top and 1.14 eV below the conduction-band bottom. That isn't among the levels above, since the state at a charge of 0 misses being stable by 0.05 eV where it comes nearest. In that state, with one unpaired electron and 86% of the atoms' spin on one Nb, it has 1 O at 0.99 Å, and 2 Li atoms have moved 1.8 to 1.9 Å away from it. One pair of parabolas doesn't describe so long a move, so the phonons' energy, the Huang–Rhys factor and the barrier can't be trusted. The hole is taken from its band's edge, though by this method it first traps itself in this crystal, by 0.87 eV, which would lower the zero-phonon line by as much. In our tests in GaN, this method's emission peaks were 0.15 to 0.9 eV too low.", "H₂ is taken as no richer than at 1000 K and 1 bar, and all else is at 0 K. Steam and hydrogen's other gaseous compounds are counted only as solids at 0 K, so in a crystal that hydrogen reduces easily the true formation energy is higher. With the Fermi level less than 2.59 eV above the valence-band top its energy is below zero, so it would form until it had pushed the Fermi level back."]}, "run_times": {"this_property": ["Our DFT code, r²SCAN single point (14 atoms, 4×4×4 k-mesh): 5 s on 4 vCPUs (Intel Xeon Platinum 8124M).", "Our DFT code, HSE06 single point with band energies (14 atoms, 50 k-points, bands at 4 k-points): 50 s on 16 vCPUs (Intel Xeon).", "Our DFT code, r²SCAN single point with band energies (14 atoms, 196 k-points, bands at 4 k-points): 6 s on 4 vCPUs (AMD EPYC 9R45).", "Our DFT code, r²SCAN DFPT Γ-point phonons, permittivity and Born charges with their ground state (14 atoms, 4×4×4 k-mesh, further k-points of its own for the field's response): 20 s on 16 vCPUs (AMD EPYC).", "pydefect, finite-size charge corrections, 13 runs: 2 to 3 s each on 4 vCPUs (AMD EPYC), summing to 29 s.", "Its runs, timed or not, include those on the perfect crystal, and any on an element, but not those behind its hull of competing phases."]}}